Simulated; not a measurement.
{"formula": "CeAc4N5", "space_group": "I4", "property": "relaxed structure and formation energy", "method": {"name": "r²SCAN", "program": "dft", "known_error": "On compounds other than oxides and halides in our tests, it missed measured formation enthalpies by 0.06 eV per atom and volumes by 1.6% on average."}, "notes": ["A learned potential took the relaxation's first steps, and DFT finished it. No distortion of lower symmetry was looked for, except any that an order of spins or orbitals brings, so the crystal may be unstable against one.", "The values with spin–orbit coupling rest on a further run, with no atom moved and the spins started along c. All the others leave it out.", "The hull is built from a list of measured and predicted phases of these elements, in the same method. Most of those were relaxed by a learned potential and then loosely by DFT, which in a few left the potential's cell as it was.", "The states at the Fermi level are averaged over about 0.1 eV.", "A label such as N1 counts that element's sites, in the structure's order.", "The formation energy is relative to fcc Ce, fcc Ac and N₂ molecules.", "Our list of phases has no other structure of this formula, so none was compared.", "r²SCAN leaves the 4f electron of trivalent Ce at the Fermi level, which can make an insulator a metal. A partly filled 4f shell has several states in r²SCAN, and a calculation can end in one that is up to 0.1 eV per atom above the lowest.", "Actinium has no stable isotope, so this crystal is radioactive.", "r²SCAN can give a metal moments that are too large, or that the real one lacks, and can choose the wrong order.", "The moment on Ce is the spin alone, without the orbital moment, which opposes the spin and is usually larger."], "caution": "Some of these results are doubtful; see the notes after them.", "values": {"formation_energy_eV_per_atom": -1.362, "energy_above_hull_meV_per_atom": 10, "cohesive_energy_eV_per_atom": 5.56, "band_gap_eV": 0.0, "states_at_fermi_level_per_eV_per_atom": 0.38, "unenhanced_sommerfeld_coefficient_mJ_per_K2_per_mol_of_atoms": 0.89, "density_g_per_cm3": 9.1, "volume_Å3_per_atom": 20.4, "magnetic_order": "antiferromagnetic", "kind_of_order_is_decided_in_this_method": false, "net_moment_μB_per_formula_unit": 0.0, "formation_energy_with_spin_orbit_eV_per_atom": -1.364, "band_gap_with_spin_orbit_eV": 0.0, "states_at_fermi_level_with_spin_orbit_per_eV_per_atom": 0.38, "dimensions_of_bonding": 3, "is_polar": true, "nearest_neighbours_Å": {"Ce–N": 2.29, "Ac–N": 2.59}, "neighbours": {"Ce": "5 N (1 at 2.29 and 4 at 2.57 Å) and 12 Ac (4 at 3.76, 4 at 3.88 and 4 at 3.94 Å) [1 more N at 3.43 Å]", "Ac": "6 N at 2.59 to 3.13 Å, 3 Ce (1 at 3.76, 1 at 3.88 and 1 at 3.94 Å) and 9 Ac at 3.77 to 3.94 Å [AcN₆ octahedron, uneven bonds, angles 77 to 99°]", "N1": "1 Ce at 2.29 Å and 4 Ac at 2.72 Å", "N2": "1 Ce at 2.57 Å and 5 Ac at 2.59 to 3.13 Å"}, "lowest_mixture_of_other_formulas": [{"formula": "AcN", "space_group": "P6_3mc", "share_of_atoms": 0.8, "formation_energy_eV_per_atom": -1.291, "structure_is_from": "the Materials Project"}, {"formula": "CeN", "space_group": "Fm-3m", "share_of_atoms": 0.2, "formation_energy_eV_per_atom": -1.7, "structure_is_from": "the Materials Project"}], "energy_above_that_mixture_meV_per_atom": 10}, "structure": {"cell": {"a": 8.446, "c": 5.719}, "sites": [["Ce", "2a", 0, 0, 0], ["Ac", "8c", 0.1034, 0.2983, 0.507], ["N", "2a", 0, 0, 0.5993], ["N", "8c", 0.0935, 0.2876, 0.0545]], "relaxed_in": "r²SCAN", "before_relaxation": {"source": "a calculated one from the Alexandria database", "space_group": "I4", "cell": {"a": 8.549, "c": 5.495}, "sites": [["Ce", "2a", 0, 0, 0], ["Ac", "8c", 0.1038, 0.298, 0.5185], ["N", "2a", 0, 0, 0.5804], ["N", "8c", 0.0929, 0.2749, 0.0228]]}}, "notes_on_the_results": {"notes": ["Through its 5 N, Ce shares edges with 8 Ac, and corners with 8 Ac. Through its 6 N, Ac shares edges with 2 Ce and 9 Ac, and corners with 2 Ce and 5 Ac (Ac–N–Ac 158 to 175°).", "The magnetic order is undecided, since the lowest states are too close to rank with confidence."]}, "run_times": {"relaxation_and_ground_state": ["The learned potential PET-MAD, first guess at the structure, which DFT may not use (10 atoms): 11 s on 4 vCPUs (AMD EPYC).", "r²SCAN single point, 8 runs (10 atoms): from 36 s (192 k-points, light settings) to 1.9 min (81 k-points, spin-polarised, light settings) on 4 vCPUs (Intel Xeon), summing to 10 min.", "r²SCAN single point, 6 runs (spin-polarised): from 76 s (20 atoms, 90 k-points, light settings) to 4.9 min (20 atoms, 96 k-points, light settings) on 16 vCPUs, summing to 15 min.", "r²SCAN relaxation (10 atoms, 256 k-points, spin-polarised, 17 steps): 9.4 min on 16 vCPUs (Intel Xeon).", "r²SCAN single point with band energies (20 atoms, 324 k-points, bands at 183 k-points, spin-polarised): 10 min on 16 vCPUs (Intel Xeon).", "r²SCAN single point with density of states (20 atoms, 50 k-points, 400-point k-mesh for the density of states, spin-polarised): 2.0 min on 16 vCPUs (Intel Xeon).", "r²SCAN+SOC single point with density of states (20 atoms, 50 k-points, 400-point k-mesh for the density of states): 26 min on 16 vCPUs (Intel Xeon).", "Together these used 18 vCPU-hours."]}}